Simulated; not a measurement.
{"formula": "TlSr2Al2F11", "space_group": "I4/mmm", "property": "refractive index and optical absorption", "method": {"name": "r²SCAN with spin–orbit coupling, by independent particles, with the shift that would give HSE06's gap without the coupling, and without excitons, local fields or phonons", "program": "dft", "known_error": "In our tests it missed 15 measured gaps of compounds of Tl, Pb or Bi by 0.4 eV on average, mostly too low, and eight refractive indices were 4% too high."}, "notes": ["Each transition is smeared by 0.1 eV, which limits how well an onset is placed.", "In our tests on five halides of Tl or Pb, HSE06's gap with the coupling was 0.4 to 1.0 eV narrower than the measured one.", "The remaining notes are on the crystal's structure and ground state.", "Without spin–orbit coupling, the gap in r²SCAN of a halide of Tl or Pb is typically about 10% too narrow.", "With spin–orbit coupling a gap in r²SCAN is usually too narrow, so it needn't be nearer the real one than the gap without."], "values": {"refractive_index_at_long_wavelengths": 1.51, "electronic_permittivity": 2.27, "refractive_index_at_589_nm": 1.52, "birefringence_at_long_wavelengths": 0.002, "birefringence_at_589_nm": 0.003, "abbe_number": 62, "onset_of_direct_absorption_at_1_per_μm_eV": 6.87, "onset_above_band_gap_eV": 0.06, "onset_of_direct_absorption_at_10_per_μm_eV": 6.87, "direct_absorption_at_589_nm_per_μm": 0, "efficiency_of_an_ideal_solar_cell_0.5_μm_thick_by_direct_absorption_percent": 0.0}, "structure": {"cell": {"a": 5.658, "c": 14.346}, "sites": [["Tl", "2a", 0, 0, 0], ["Sr", "4d", 0, 0.5, 0.25], ["Al", "4e", 0, 0, 0.3754], ["F", "2b", 0, 0, 0.5], ["F", "4e", 0, 0, 0.2484], ["F", "16m", 0.2242, 0.2242, 0.3672]], "relaxed_in": "r²SCAN", "starting_structure": "a calculated one, made by putting other elements into a structure from the Materials Project or the Crystallography Open Database and relaxing it with the learned potential PET-OMat"}, "ground_state": {"method": "r²SCAN", "program": "dft", "energy_above_hull_meV_per_atom": 9, "magnetic_order": "none"}, "notes_on_the_results": {"notes": ["Every transition is moved up by 0.81 eV, which without the coupling would make the least direct gap 7.22 eV, as in HSE06. The coupling narrows r²SCAN's least direct gap by 0.35 eV, to 6.06 eV, which the shift makes 6.87 eV. It narrows r²SCAN's band gap by 0.35 eV, and the same change turns the 7.16 eV in HSE06 into 6.81 eV.", "All polarisations reach 1 per μm together, at 6.87 eV.", "Up to 14 eV, the mean ε₂, smoothed by 0.1 eV, has peaks of 2.1 at 7.0 eV, 2.5 at 9.0 eV, 0.94 at 10.3 eV and 1.9 at 12.7 eV.", "Without the coupling, by the same functional and shift, absorption would reach 1 per μm at 7.22 eV, which is 0.06 eV above its band gap of 7.16 eV; the spread between polarisations would be 0.71 eV; the index at 589 nm would be 1.51; the Abbe number would be 66.1; a film's efficiency would be 0.0%."]}, "run_times": {"this_property": ["r²SCAN single point, 2 runs (16 atoms): 9 s (36 k-points) and 16 s (200 k-points) on 4 vCPUs (Intel Xeon).", "HSE06 single point with band energies (16 atoms, 32 k-points, bands at 3 k-points): 8 s on 16 vCPUs (AMD EPYC).", "r²SCAN+SOC single point with band energies (16 atoms, 36 k-points, with a search for the band edges over many further k-points): 9 s on 16 vCPUs (Intel Xeon).", "r²SCAN+SOC single point with independent-particle optics (16 atoms, 147 k-points, 9,408-point k-mesh for the optics, 242 bands): 18 min on 16 vCPUs (Intel Xeon).", "r²SCAN single point with independent-particle optics (16 atoms, 147 k-points, 9,408-point k-mesh for the optics, 121 bands): 51 s on 16 vCPUs (AMD EPYC).", "r²SCAN single point with independent-particle optics (16 atoms, 75 k-points, 121 bands, k·p interpolation between the k-points): 49 s on 4 vCPUs (Intel Xeon).", "Together these used 5.1 vCPU-hours."]}}